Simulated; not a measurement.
{"formula": "AgAsSe2", "space_group": "R-3m", "property": "relaxed structure and ground state", "method": {"name": "BEEF-vdW", "program": "VASP 6.6.1", "in_general": "The crystal is relaxed with density functional theory in VASP, a plane-wave PAW code, using BEEF-vdW, a nonlocal van der Waals functional that was trained on molecules, solids and surfaces, with spin. DFT starts from a learned potential's guess (PET-MAD or PET-OMat) where that lies near the starting structure, and from the starting structure too where the guess goes far. A few collinear magnetic orders are tried wherever a moment survives, and the relaxation keeps the starting symmetry unless such an order lowers it. All this is at 0 K, for perfectly ordered crystals, without zero-point energy, spin–orbit coupling or a Hubbard U. VASP gives the energies, forces and stresses, and our own optimiser moves the atoms and the cell, with the stress corrected for the finite cutoff."}, "structure": {"cell": {"a": 3.955, "c": 20.083}, "sites": [["Ag", "3a", 0, 0, 0], ["As", "3b", 0, 0, 0.5], ["Se", "6c", 0, 0, 0.2445]], "relaxed_in": "BEEF-vdW", "starting_structure": "a measured one from the Crystallography Open Database", "before_relaxation": {"space_group": "R-3m", "cell": {"a": 3.915, "c": 20.376}, "sites": [["Ag", "3a", 0, 0, 0], ["As", "3b", 0, 0, 0.5], ["Se", "6c", 0, 0, 0.24]]}}, "values": {"volume_Å3_per_atom": 22.67, "density_g_per_cm3": 6.24, "formation_energy_eV_per_atom": -0.05, "band_gap_eV": 0.0, "magnetic_order": "none"}, "measured": ["Measured at an unlisted temperature: a = 3.915 Å and c = 20.376 Å (Izvestiya Vysshikh Uchebnykh Zavedenii, Khimiya i Khimicheskaya Tekhnologiya 28, 7, 1985; COD 1509200). The relaxed volume is 0.6% larger. In the measured cell, the relaxed fractional coordinates put every atom within 0.10 Å of its measured place."], "notes_on_the_results": {"notes": ["Relaxed AgAsSe₂: space group R-3m, 4 atoms in the primitive cell, 22.67 Å³ per atom, 6.24 g/cm³", "Neighbours: Ag has 6 Se at 2.90 Å [AgSe₆ octahedron, angles 86 to 94°]. As has 6 Se at 2.77 Å [AsSe₆ octahedron]. Se has 3 As at 2.77 Å and 3 Ag at 2.90 Å. The shortest Ag–Ag distance is 3.95 Å.", "Formation energy: −0.050 eV per atom, from fcc Ag (space group Fm-3m), grey As (space group R-3m) and trigonal Se (space group P3_121).", "Magnetism: no moments. No lower state came from starting with parallel spins.", "Band gap (BEEF-vdW): none, or under 0.05 eV, as the valence and conduction bands touch or nearly do. They are at most 0.03 eV apart, and the search goes no further. The density of states at the Fermi level, averaged over about 0.1 eV, is 0.02 per eV per atom."]}, "run_times": {"this_calculation": ["VASP, BEEF-vdW single point, 4 runs (4 atoms): from 18 s (64 k-points, spin-polarised, light settings) to 33 s (256 k-points) on 16 vCPUs, summing to 93 s.", "The learned potential PET-OMat, finite-difference Hessian to precondition DFT's relaxation, 2 runs (4 atoms): 10 to 11 s each on 4 vCPUs (AMD EPYC).", "VASP, BEEF-vdW relaxation, 2 runs (4 atoms, 4 steps): 56 s (108 k-points) and 4.4 min (1,323 k-points) on 16 vCPUs.", "VASP, BEEF-vdW single point with band energies (4 atoms, 256 k-points, bands at 643 k-points): 2.1 min on 16 vCPUs (Intel Xeon).", "Together these used 2.4 vCPU-hours."]}}